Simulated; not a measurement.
{"formula": "TiCu2P", "space_group": "I4_1/amd", "property": "Raman spectrum", "method": {"name": "harmonic modes at Γ, from force constants by perturbation theory in r²SCAN", "program": "The DFT code, with our own scripts for the modes and their symmetries", "known_error": "In our tests on 8 metals, half of 23 measured Raman lines were met within 2.1%, but three were 13 to 15% off."}, "notes": ["Only a few kinds of bond are examined in naming a mode's motion, so it may also stretch others.", "The lines' areas aren't calculated.", "The k-points can move a metal's low modes far: in our tests a denser mesh raised one by half in one metal, and made a large imaginary one real in another."], "caution": "Some of these results are doubtful; see the notes after them.", "values": {"lines_allowed_by_symmetry": 16, "strongest_line_cm-1": null, "strongest_line_percent_of_area": null, "strongest_line_efficiency_1e-9_per_cm_per_sr": null, "total_efficiency_1e-9_per_cm_per_sr": null, "lines": [{"frequency_cm-1": 77, "symmetry": "Eg", "kinetic_energy_and_motion": "Ti 48%, P 26%, Cu 25%"}, {"frequency_cm-1": 110, "symmetry": "Eg", "kinetic_energy_and_motion": "Cu 57%, Ti 27%, P 17%"}, {"frequency_cm-1": 130, "symmetry": "B1g", "kinetic_energy_and_motion": "Ti 45%, Cu 34%, P 21%"}, {"frequency_cm-1": 152, "symmetry": "A1g", "kinetic_energy_and_motion": "Cu 99%"}, {"frequency_cm-1": 153, "symmetry": "Eg", "kinetic_energy_and_motion": "Cu 74%, Ti 21%"}, {"frequency_cm-1": 156, "symmetry": "B1g", "kinetic_energy_and_motion": "Cu 91%"}, {"frequency_cm-1": 168, "symmetry": "Eg", "kinetic_energy_and_motion": "Ti 45%, Cu 44%"}, {"frequency_cm-1": 206, "symmetry": "A1g", "kinetic_energy_and_motion": "Cu 94%"}, {"frequency_cm-1": 222, "symmetry": "Eg", "kinetic_energy_and_motion": "Cu 96%"}, {"frequency_cm-1": 234, "symmetry": "B1g", "kinetic_energy_and_motion": "Cu 75%, Ti 22%"}, {"frequency_cm-1": 237, "symmetry": "A1g", "kinetic_energy_and_motion": "Ti 61%, P 37%"}, {"frequency_cm-1": 246, "symmetry": "Eg", "kinetic_energy_and_motion": "Cu 91%"}, {"frequency_cm-1": 316, "symmetry": "Eg", "kinetic_energy_and_motion": "P 67%, Ti 26%; stretches Ti–P"}, {"frequency_cm-1": 337, "symmetry": "A1g", "kinetic_energy_and_motion": "P 59%, Ti 35%; stretches Cu–P and Ti–P"}, {"frequency_cm-1": 341, "symmetry": "Eg", "kinetic_energy_and_motion": "P 68%, Ti 26%; stretches Ti–P"}, {"frequency_cm-1": 367, "symmetry": "B1g", "kinetic_energy_and_motion": "P 74%, Ti 26%; stretches Ti–P and Cu–P"}], "optical_modes_by_where_symmetry_allows_them": {"Raman": "4A1g + 4B1g + 8Eg", "infrared": "3A2u + 7Eu", "neither Raman nor infrared": "4B2u"}}, "structure": {"origin_choice": 2, "cell": {"a": 3.499, "c": 33.213}, "sites": [["Ti", "8e", 0, 0.25, 0.097], ["Cu", "8e", 0, 0.25, 0.2797], ["Cu", "8e", 0, 0.25, 0.7773], ["P", "8e", 0, 0.25, 0.172]], "relaxed_in": "r²SCAN", "starting_structure": "a calculated one from the Materials Project"}, "ground_state": {"method": "r²SCAN", "program": "dft", "energy_above_hull_meV_per_atom": 27, "magnetic_order": "none"}, "notes_on_the_results": {"notes": ["In r²SCAN the crystal has no gap, so any laser would be in resonance.", "A separate calculation of its harmonic spectrum, by frozen waves, found no imaginary mode at its own wavevectors."]}, "run_times": {"this_property": ["r²SCAN DFPT Γ-point phonons with their ground state (16 atoms, 400 k-points): 62 min on 16 vCPUs (AMD EPYC)."]}}